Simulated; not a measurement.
{"film": "amorphous In–Ga–Zn oxide (In:Ga:Zn = 3:1:1)", "defect": "one H in an oxygen vacancy", "method": "Plane-wave PAW DFT in VASP 6.6.1, with the potentials In_d, Ga_d_GW, Zn, O and H, at 450 eV, in a periodic amorphous cell of about 72 metal atoms, made self-consistent at the one k-point (¼, ¼, ¼). Each run begins with a rough one in PBEsol, which in a charged cell gives a BRMIX warning, as it starts from neutral atoms. Every run is a single point at a structure that r²SCAN relaxed in our DFT code, in a cell that a learned potential had quenched. A defect's structure is a minimum from a search about one site. It needn't be the lowest there, nor its charge the stable one. The cell has one defect for about 100 O, and a uniform background cancels any charge. Its O are matched to the perfect film's by the least movement, which also names any vacant site, and a distance from the defect is from the nearest of that site and its H. r²SCAN and LAK are meta-GGAs, and HSE06 is a screened hybrid. A shift is a core electron's binding energy, as XPS sees it, less its element's mean in the perfect cell. An initial-state shift has no hole, and is that of the depth of r²SCAN's 1s level, for the metals too. A shift with the hole comes from the cost in total energy of taking an electron from one atom's O 1s, In 3d, Ga 2p or Zn 2p shell and out of the cell, while the valence electrons relax, without spin, and the atoms and the other core electrons are held. That cost less the 1s level's depth is set against its mean over eight O, or two atoms of that metal, drawn at random from the perfect cell, and the difference is added to the initial-state shift. A defect's cell is aligned with the perfect one on the levels of the half of the atoms that lie furthest from the defect. The atoms described are any hydroxyl's O, the nearest metal to any H on metal and, where electrons are trapped, the nearby metal or pair of metals whose spheres gain most s electrons in r²SCAN. Beside an H, those must also match the metals that hold the electrons in our DFT code. If that leaves no O or no metal, the most changed one is added, which is that within 4 Å whose 1s level the defect moves most, up or down. In, Ga and Zn count as bonded to O within 2.65, 2.35 and 2.5 Å, and to H within 2.45, 2.2 and 2.25, and H to O within 1.3. Sites with no such form, which can be most of them, give no value. Two sites that lead to one form count once, and a quantity is over those that have it in all its methods.", "film's_making": "The film is modelled by 8 cubic, periodic and stoichiometric cells of 168 atoms, with no surface and no hydrogen of their own. A learned potential cooled each from a melt, at 10 K/ps from 1,900 to 700 K, at no pressure. r²SCAN relaxed the cells to zero pressure, though a cube keeps a shear stress of about 1 GPa, and aged them: it put a vacancy (neutral, and +2) or a proton at each O, or a hydride beside each metal atom, relaxed, undid that and relaxed again, and kept any form that was over 0.04 eV lower with no O–O or metal–metal bond. A wider search can still find lower ones. A sputtered or ALD film isn't made so, and its structure may differ.", "known_errors": "An initial-state shift can have the wrong sign beside a defect: in our first 450 or so defects, r²SCAN's hole added 0.4 to 1.0 eV at a hydroxyl, and took 0.3 to 1.0 eV from a metal with trapped electrons, 0.2 ± 0.1 from a hydride's metal and 0.1 ± 0.2 from an O beside a vacancy. Beside a charged defect that was alone, with no free carriers, the shifts would be roughly 0.2 eV higher for each positive charge and lower for each negative one, which can be 100% of them, and that isn't added. The few drawn atoms leave the zero of the shifts with a hole unsure by about 0.04 eV, or 8% of a shift of 0.5 eV. In five defects' cells, a cutoff of 600 eV or four k-points moved r²SCAN's shifts by at most 0.01 eV, or 2% of their mean size. Between gases, such shifts were within about 5% of those of PySCF with all electrons, though each metal had only two or three gases. No larger cell was tried, and no second code has repeated a film.", "lab_check": "Against hydroxyls' measured O 1s shifts in eight crystalline hydroxides and oxyhydroxides, r²SCAN's were 14% (0.16 eV) off on average, mostly too small, which passes our bar of 25%. LAK's and HSE06's were 12% off. In amorphous InGaZnO₄, ZnGa₂O₄ and ZnAl₂O₄, seven separations of O 1s from a metal's line, less the same in that metal's own oxide, were 92% (0.23 eV) off in r²SCAN, which misses that bar, though the sources themselves scatter by 0.1 to 0.3 eV. The shifts of metal–metal bonds in GaSe and InSe had the right sign and were 33% too small, but are too few for a test. No shift at a vacancy or a hydride was checked.", "summary_of": "XPS shifts", "density_g/cm³": 6.27, "cells": 8, "the Ga 2p shift of a metal with a share of the trapped electrons at charge −1 (with two electrons trapped on metals), with the hole, in eV": {"values": 14, "how_many_of_those_are_of_a_form_that": {"is shallow in r²SCAN, and may ionise in a larger cell": 9, "lies over another that a wider search found at its site": 11, "is of a sort that in HSE06 is almost never as stable as charge +1, except in Ga-rich films with no In": 14, "leaves a lasting rearrangement of the film": 3, "relaxes to another structure in HSE06": 1}, "mean": {"r²SCAN": -0.45, "LAK": -0.5, "HSE06": -0.48}, "standard_deviation": {"r²SCAN": 0.31, "LAK": 0.33, "HSE06": 0.33}, "least": {"r²SCAN": -0.92, "LAK": -0.98, "HSE06": -1.0}, "most": {"r²SCAN": 0.11, "LAK": 0.07, "HSE06": 0.13}}, "the Ga 2p shift of the nearest metal to an H on metal at charge +1, with the hole, in eV": {"values": 8, "how_many_of_those_are_of_a_form_that": {"leaves a lasting rearrangement of the film": 1}, "mean": {"r²SCAN": 0.13, "LAK": 0.15, "HSE06": 0.13}, "standard_deviation": {"r²SCAN": 0.32, "LAK": 0.33, "HSE06": 0.35}, "least": {"r²SCAN": -0.34, "LAK": -0.32, "HSE06": -0.39}, "most": {"r²SCAN": 0.61, "LAK": 0.63, "HSE06": 0.65}, "mean_by_the_atom's_neighbours,_or_for_a_hydroxyl's_H_by_its_O's": {"3 O and 1 H (3 values)": {"r²SCAN": 0.04, "LAK": 0.04, "HSE06": 0.03}, "4 O and 1 H (5 values)": {"r²SCAN": 0.19, "LAK": 0.21, "HSE06": 0.2}}}, "the Ga 2p shift of the nearest metal to an H on metal at charge −1 (with two electrons trapped on metals), with the hole, in eV": {"values": 5, "how_many_of_those_are_of_a_form_that": {"is shallow in r²SCAN, and may ionise in a larger cell": 3, "is of a sort that in HSE06 is almost never as stable as charge +1, except in Ga-rich films with no In": 5, "leaves a lasting rearrangement of the film": 1, "lies over another that a wider search found at its site": 4}, "mean": {"r²SCAN": -0.23, "LAK": -0.24, "HSE06": -0.26}, "standard_deviation": {"r²SCAN": 0.26, "LAK": 0.25, "HSE06": 0.27}, "least": {"r²SCAN": -0.61, "LAK": -0.62, "HSE06": -0.68}, "most": {"r²SCAN": 0.1, "LAK": 0.05, "HSE06": 0.08}}, "the In 3d shift of a metal with a share of the trapped electrons at charge −1 (with two electrons trapped on metals), with the hole, in eV": {"values": 33, "how_many_of_those_are_of_a_form_that": {"is shallow in r²SCAN, and may ionise in a larger cell": 24, "is of a sort that in HSE06 is almost never as stable as charge +1, except in Ga-rich films with no In": 33, "lies over another that a wider search found at its site": 17, "leaves a lasting rearrangement of the film": 4}, "mean": {"r²SCAN": -0.42, "LAK": -0.44, "HSE06": -0.48}, "standard_deviation": {"r²SCAN": 0.23, "LAK": 0.24, "HSE06": 0.26}, "least": {"r²SCAN": -0.98, "LAK": -0.98, "HSE06": -1.07}, "most": {"r²SCAN": -0.07, "LAK": -0.1, "HSE06": -0.1}, "mean_by_the_atom's_neighbours,_or_for_a_hydroxyl's_H_by_its_O's": {"3 O (7 values)": {"r²SCAN": -0.62, "LAK": -0.65, "HSE06": -0.69}, "4 O (21 values)": {"r²SCAN": -0.39, "LAK": -0.41, "HSE06": -0.45}, "5 O (3 values)": {"r²SCAN": -0.33, "LAK": -0.34, "HSE06": -0.38}}}, "the In 3d shift of the nearest metal to an H on metal at charge +1, with the hole, in eV": {"values": 10, "how_many_of_those_are_of_a_form_that": {"leaves a lasting rearrangement of the film": 3}, "mean": {"r²SCAN": 0.14, "LAK": 0.14, "HSE06": 0.15}, "standard_deviation": {"r²SCAN": 0.18, "LAK": 0.2, "HSE06": 0.2}, "least": {"r²SCAN": -0.16, "LAK": -0.21, "HSE06": -0.17}, "most": {"r²SCAN": 0.52, "LAK": 0.54, "HSE06": 0.56}, "mean_by_the_atom's_neighbours,_or_for_a_hydroxyl's_H_by_its_O's": {"4 O and 1 H (6 values)": {"r²SCAN": 0.2, "LAK": 0.18, "HSE06": 0.22}, "5 O and 1 H (4 values)": {"r²SCAN": 0.06, "LAK": 0.07, "HSE06": 0.05}}}, "the In 3d shift of the nearest metal to an H on metal at charge −1 (with two electrons trapped on metals), with the hole, in eV": {"values": 11, "how_many_of_those_are_of_a_form_that": {"is shallow in r²SCAN, and may ionise in a larger cell": 9, "is of a sort that in HSE06 is almost never as stable as charge +1, except in Ga-rich films with no In": 11, "lies over another that a wider search found at its site": 6, "leaves a lasting rearrangement of the film": 1}, "mean": {"r²SCAN": -0.02, "LAK": -0.03, "HSE06": -0.05}, "standard_deviation": {"r²SCAN": 0.19, "LAK": 0.2, "HSE06": 0.19}, "least": {"r²SCAN": -0.28, "LAK": -0.33, "HSE06": -0.32}, "most": {"r²SCAN": 0.3, "LAK": 0.32, "HSE06": 0.3}, "mean_by_the_atom's_neighbours,_or_for_a_hydroxyl's_H_by_its_O's": {"4 O and 1 H (4 values)": {"r²SCAN": -0.04, "LAK": -0.06, "HSE06": -0.06}, "5 O and 1 H (6 values)": {"r²SCAN": -0.01, "LAK": 0.0, "HSE06": -0.03}}}, "the O 1s shift of the most changed O within 4 Å at charge +1, with the hole, in eV": {"values": 24, "how_many_of_those_are_of_a_form_that": {"leaves a lasting rearrangement of the film": 4}, "mean": {"r²SCAN": 0.13, "LAK": 0.12, "HSE06": 0.13}, "standard_deviation": {"r²SCAN": 0.45, "LAK": 0.46, "HSE06": 0.47}, "least": {"r²SCAN": -0.67, "LAK": -0.71, "HSE06": -0.69}, "most": {"r²SCAN": 1.09, "LAK": 1.08, "HSE06": 1.1}, "mean_by_the_atom's_neighbours,_or_for_a_hydroxyl's_H_by_its_O's": {"In2Zn2 (5 values)": {"r²SCAN": 0.03, "LAK": 0.0, "HSE06": 0.03}, "In3 (3 values)": {"r²SCAN": -0.39, "LAK": -0.39, "HSE06": -0.39}, "In3Ga (4 values)": {"r²SCAN": 0.58, "LAK": 0.59, "HSE06": 0.62}}}, "the O 1s shift of the most changed O within 4 Å at charge −1 (with two electrons trapped on metals), with the hole, in eV": {"values": 30, "how_many_of_those_are_of_a_form_that": {"is shallow in r²SCAN, and may ionise in a larger cell": 23, "is of a sort that in HSE06 is almost never as stable as charge +1, except in Ga-rich films with no In": 30, "lies over another that a wider search found at its site": 17, "leaves a lasting rearrangement of the film": 4, "relaxes to another structure in HSE06": 1}, "mean": {"r²SCAN": -0.41, "LAK": -0.43, "HSE06": -0.44}, "standard_deviation": {"r²SCAN": 0.5, "LAK": 0.51, "HSE06": 0.52}, "least": {"r²SCAN": -1.49, "LAK": -1.53, "HSE06": -1.56}, "most": {"r²SCAN": 0.58, "LAK": 0.58, "HSE06": 0.61}, "mean_by_the_atom's_neighbours,_or_for_a_hydroxyl's_H_by_its_O's": {"In2Ga (3 values)": {"r²SCAN": -0.02, "LAK": -0.02, "HSE06": 0.0}, "In2Zn (3 values)": {"r²SCAN": -1.07, "LAK": -1.09, "HSE06": -1.13}, "In3 (4 values)": {"r²SCAN": -0.63, "LAK": -0.65, "HSE06": -0.64}, "In3Ga (3 values)": {"r²SCAN": 0.23, "LAK": 0.22, "HSE06": 0.23}, "In3Zn (5 values)": {"r²SCAN": -0.39, "LAK": -0.41, "HSE06": -0.42}, "In4 (3 values)": {"r²SCAN": -0.63, "LAK": -0.65, "HSE06": -0.66}}}, "the Zn 2p shift of a metal with a share of the trapped electrons at charge −1 (with two electrons trapped on metals), with the hole, in eV": {"values": 5, "how_many_of_those_are_of_a_form_that": {"is shallow in r²SCAN, and may ionise in a larger cell": 5, "leaves a lasting rearrangement of the film": 1, "is of a sort that in HSE06 is almost never as stable as charge +1, except in Ga-rich films with no In": 5, "lies over another that a wider search found at its site": 3}, "mean": {"r²SCAN": 0.06, "LAK": -0.01, "HSE06": -0.02}, "standard_deviation": {"r²SCAN": 0.16, "LAK": 0.17, "HSE06": 0.18}, "least": {"r²SCAN": -0.09, "LAK": -0.17, "HSE06": -0.19}, "most": {"r²SCAN": 0.27, "LAK": 0.23, "HSE06": 0.22}}, "the Zn 2p shift of the nearest metal to an H on metal at charge +1, with the hole, in eV": {"values": 6, "mean": {"r²SCAN": 0.31, "LAK": 0.29, "HSE06": 0.3}, "standard_deviation": {"r²SCAN": 0.24, "LAK": 0.25, "HSE06": 0.26}, "least": {"r²SCAN": 0.06, "LAK": 0.02, "HSE06": 0.0}, "most": {"r²SCAN": 0.62, "LAK": 0.59, "HSE06": 0.63}}, "the Zn 2p shift of the nearest metal to an H on metal at charge −1 (with two electrons trapped on metals), with the hole, in eV": {"values": 14, "how_many_of_those_are_of_a_form_that": {"is of a sort that in HSE06 is almost never as stable as charge +1, except in Ga-rich films with no In": 14, "is shallow in r²SCAN, and may ionise in a larger cell": 11, "lies over another that a wider search found at its site": 7, "leaves a lasting rearrangement of the film": 2, "relaxes to another structure in HSE06": 1}, "mean": {"r²SCAN": 0.02, "LAK": -0.02, "HSE06": -0.02}, "standard_deviation": {"r²SCAN": 0.28, "LAK": 0.3, "HSE06": 0.3}, "least": {"r²SCAN": -0.33, "LAK": -0.39, "HSE06": -0.35}, "most": {"r²SCAN": 0.86, "LAK": 0.86, "HSE06": 0.9}, "mean_by_the_atom's_neighbours,_or_for_a_hydroxyl's_H_by_its_O's": {"3 O and 1 H (9 values)": {"r²SCAN": 0.03, "LAK": -0.02, "HSE06": -0.01}, "4 O and 1 H (4 values)": {"r²SCAN": 0.0, "LAK": -0.02, "HSE06": -0.05}}}, "the change from the perfect film in the mean initial-state shift of the O within 4 Å of the defect at charge +1, in eV": {"values": 24, "how_many_of_those_are_of_a_form_that": {"leaves a lasting rearrangement of the film": 4}, "mean": {"r²SCAN": 0.09}, "standard_deviation": {"r²SCAN": 0.08}, "least": {"r²SCAN": -0.17}, "most": {"r²SCAN": 0.2}}, "the change from the perfect film in the mean initial-state shift of the O within 4 Å of the defect at charge −1 (with two electrons trapped on metals), in eV": {"values": 30, "how_many_of_those_are_of_a_form_that": {"is shallow in r²SCAN, and may ionise in a larger cell": 23, "is of a sort that in HSE06 is almost never as stable as charge +1, except in Ga-rich films with no In": 30, "lies over another that a wider search found at its site": 17, "leaves a lasting rearrangement of the film": 4, "relaxes to another structure in HSE06": 1}, "mean": {"r²SCAN": -0.06}, "standard_deviation": {"r²SCAN": 0.07}, "least": {"r²SCAN": -0.2}, "most": {"r²SCAN": 0.07}}, "the change from the perfect film in the number of the cell's O with an initial-state shift of over +0.8 eV at charge +1": {"values": 24, "how_many_of_those_are_of_a_form_that": {"leaves a lasting rearrangement of the film": 4}, "mean": {"r²SCAN": 0.25}, "standard_deviation": {"r²SCAN": 1.15}, "least": {"r²SCAN": -2.0}, "most": {"r²SCAN": 4.0}}, "the change from the perfect film in the number of the cell's O with an initial-state shift of over +0.8 eV at charge −1 (with two electrons trapped on metals)": {"values": 30, "how_many_of_those_are_of_a_form_that": {"is shallow in r²SCAN, and may ionise in a larger cell": 23, "is of a sort that in HSE06 is almost never as stable as charge +1, except in Ga-rich films with no In": 30, "lies over another that a wider search found at its site": 17, "leaves a lasting rearrangement of the film": 4, "relaxes to another structure in HSE06": 1}, "mean": {"r²SCAN": -0.17}, "standard_deviation": {"r²SCAN": 0.79}, "least": {"r²SCAN": -2.0}, "most": {"r²SCAN": 1.0}}}